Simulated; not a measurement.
{"formula": "BaIn2O4", "space_group": "P2_1/c", "property": "a calculation that gave no result", "of": "a U for most anions' p and metals' d shells, and the gap", "method": {"name": "ACBN0, starting from the crystal as relaxed in r²SCAN", "program": "Octopus 16.4", "in_general": "ACBN0 gives most anions' p shells and most metals' filled or filling d shells a U, from their Hartree–Fock energy, self-consistently in PBEsol without spin–orbit coupling. Its orbitals aren't orthogonalised, which can change gaps by 1 eV. A magnet starts from its ground state's order, and its orbitals' states aren't searched. On 67 crystals, four magnetic, our tests missed measured gaps by 0.5 eV on average, and by up to 2.4. Our own scripts read the gaps from them."}, "notes": ["Its times may leave out other runs that it had begun."], "structure": {"cell": {"a": 10.424, "b": 5.847, "c": 14.478, "beta": 110.06}, "sites": [["Ba", "4e", 0.0799, 0.2438, 0.4384], ["Ba", "4e", 0.2461, 0.7436, 0.3092], ["In", "4e", 0.0821, 0.2433, 0.1864], ["In", "4e", 0.2729, 0.7496, 0.5701], ["In", "4e", 0.3784, 0.2457, 0.6929], ["In", "4e", 0.4445, 0.2462, 0.4462], ["O", "4e", 0.0089, 0.0175, 0.2677], ["O", "4e", 0.0914, 0.6948, 0.4463], ["O", "4e", 0.1881, 0.0419, 0.6149], ["O", "4e", 0.2155, 0.5069, 0.6543], ["O", "4e", 0.2833, 0.2025, 0.8168], ["O", "4e", 0.367, 0.5755, 0.9803], ["O", "4e", 0.419, 0.0523, 0.065], ["O", "4e", 0.4614, 0.5958, 0.1917]], "relaxed_in": "r²SCAN", "starting_structure": "a calculated one from the Materials Project"}, "notes_on_the_results": {"notes": ["The calculation was stopped at our limit on time or memory, which doesn't show that ACBN0 fails here."]}, "run_times": {"this_calculation": ["Octopus, PBEsol ACBN0 self-consistent DFT+U ground state, unfinished (56 atoms, 16 k-points, 34×62×86 real-space grid): 26 min on 60 vCPUs (Intel Xeon)."]}}